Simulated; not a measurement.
{"formula": "CuPd3Se6", "space_group": "R3", "property": "plasma frequency and Fermi velocity", "method": {"name": "r²SCAN", "program": "The DFT code and BoltzTraP2 26.3.1", "known_error": "In our tests on 28 metals, its plasma frequencies missed the measured ones by 13% in the median and were mostly too high, most of all in the magnets Fe and FeSn, at 1.7 and 2.6 times the measured."}, "notes": ["BoltzTraP2 interpolated the bands from 1342 irreducible k-points. The sums over the Fermi surface are at 300 K, without spin–orbit coupling. The plasma frequency is Drude's, unscreened. All electrons are taken to have one mean free path λ, which isn't calculated. Correlations that make electrons heavier are left out."], "values": {"plasma_frequency_eV": 2.75, "rms_fermi_velocity_1e5_m_per_s": 3.42, "resistivity_times_mean_free_path_1e-16_ohm_m2": 23.7, "lowest_plasma_frequency_eV": 2.53, "highest_plasma_frequency_eV": 2.86, "resistivity_times_mean_free_path_along_best_axis_1e-16_ohm_m2": 21.8, "resistivity_times_mean_free_path_along_worst_axis_1e-16_ohm_m2": 28.7}, "structure": {"cell": {"a": 6.428, "c": 16.8}, "sites": [["Cu", "3a", 0, 0, 0], ["Pd", "3a", 0, 0, 0.1982], ["Pd", "3a", 0, 0, 0.5068], ["Pd", "3a", 0, 0, 0.7011], ["Se", "9b", 0.0007, 0.3067, 0.6024], ["Se", "9b", 0.0072, 0.6999, 0.1002]], "relaxed_in": "r²SCAN", "starting_structure": "a calculated one from the Alexandria database"}, "ground_state": {"method": "r²SCAN", "program": "dft", "energy_above_hull_meV_per_atom": 69, "magnetic_order": "none"}, "notes_on_the_results": {"notes": ["The plasma frequency is 2.86 eV in the ab plane and 2.53 along c, with a root mean square of 2.75. On their own k-mesh, these sums have 0.50 states per eV and atom at the Fermi level.", "The resistivity times λ is 21.8 × 10⁻¹⁶ Ω m² in the ab plane and 28.7 along c, with a harmonic mean of 23.7."]}, "run_times": {"this_property": ["r²SCAN single point with band energies, 8 runs (10 atoms, 6×6×6 k-mesh): from 13 s (bands at 74 k-points) to 66 s (bands at 671 k-points) on 16 vCPUs, summing to 4.5 min.", "BoltzTraP2, band interpolation and Boltzmann transport, 4 runs (10 atoms, 5 bands): from 3 s (74 irreducible k-points) to 12 s (1,342 irreducible k-points) on 4 vCPUs (AMD EPYC), summing to 22 s.", "Together these used 74 vCPU-minutes."]}}